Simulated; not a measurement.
{"formula": "Rh5Pt6Zn", "space_group": "Immm", "property": "relaxed structure and formation energy", "method": {"name": "r²SCAN", "program": "dft", "known_error": "On alloys and other crystals with few anions or none in our tests, it missed measured formation enthalpies by 0.05 eV per atom and volumes by 1.5% on average. Its competing phases and elements may have used any of our builds. Put on one zero, their energies agreed within 0.13 meV per atom in nine of ten, but about one magnetic run in fifty ended in another state."}, "notes": ["A learned potential took the relaxation's first steps, and DFT finished it. No distortion of lower symmetry was looked for, except any that an order of spins or orbitals brings, so the crystal may be unstable against one.", "The values with spin–orbit coupling rest on a further run, with no atom moved and the spins started along c. All the others leave it out.", "The hull is built from a list of measured and predicted phases of these elements, in the same method. Most of those were relaxed by a learned potential and then loosely by DFT, which in a few left the potential's cell as it was.", "In our tests the cohesive energies of 22 transition metals missed by 0.4 eV per atom on average, and a compound carries its elements' errors in proportion.", "The states at the Fermi level are averaged over about 0.1 eV.", "A label such as Rh1 counts that element's sites, in the structure's order.", "The formation energy is relative to fcc Rh, fcc Pt and hcp Zn.", "Our list of phases has no other structure of this formula, so none was compared.", "The magnetic orders were compared without spin–orbit coupling, which is strong on Rh, and can change which is lowest.", "r²SCAN can give a metal moments that are too large, or that the real one lacks, and can choose the wrong order."], "structure": {"cell": {"a": 3.87, "b": 7.767, "c": 11.579}, "sites": [["Rh", "2a", 0, 0, 0], ["Rh", "4i", 0, 0, 0.3332], ["Rh", "4j", 0.5, 0, 0.1644], ["Pt", "4h", 0, 0.2472, 0.5], ["Pt", "8l", 0, 0.2526, 0.1664], ["Zn", "2d", 0.5, 0, 0.5]], "relaxed_in": "r²SCAN", "before_relaxation": {"source": "a calculated one from the Alexandria database", "space_group": "Immm", "cell": {"a": 3.907, "b": 7.827, "c": 11.675}, "sites": [["Rh", "2a", 0, 0, 0], ["Rh", "4i", 0, 0, 0.3338], ["Rh", "4j", 0.5, 0, 0.1646], ["Pt", "4h", 0, 0.2472, 0.5], ["Pt", "8l", 0, 0.2522, 0.1666], ["Zn", "2d", 0.5, 0, 0.5]]}}, "values": {"formation_energy_eV_per_atom": -0.118, "energy_above_hull_meV_per_atom": 24, "cohesive_energy_eV_per_atom": 5.35, "band_gap_eV": 0.0, "states_at_fermi_level_per_eV_per_atom": 1.22, "unenhanced_sommerfeld_coefficient_mJ_per_K2_per_mol_of_atoms": 2.89, "density_g_per_cm3": 16.7, "volume_Å3_per_atom": 14.5, "magnetic_order": "ferromagnetic", "kind_of_order_is_decided_in_this_method": true, "net_moment_μB_per_formula_unit": 3.42, "formation_energy_with_spin_orbit_eV_per_atom": -0.12, "band_gap_with_spin_orbit_eV": 0.0, "states_at_fermi_level_with_spin_orbit_per_eV_per_atom": 1.26, "dimensions_of_bonding": 3, "is_polar": false, "nearest_neighbours_Å": {"Rh–Rh": 2.71, "Pt–Zn": 2.72, "Rh–Pt": 2.72}, "neighbours": {"Rh1": "4 Rh at 2.71 Å and 8 Pt (4 at 2.75 and 4 at 2.76 Å) [cuboctahedron]", "Rh2": "8 Pt (2 at 2.72, 4 at 2.73 and 2 at 2.75 Å), 2 Zn at 2.73 Å and 2 Rh at 2.75 Å [cuboctahedron]", "Rh3": "4 Rh (2 at 2.71 and 2 at 2.75 Å) and 8 Pt (2 at 2.73, 2 at 2.74 and 4 at 2.76 Å) [cuboctahedron]", "Pt1": "6 Rh (2 at 2.72, 2 at 2.73 and 2 at 2.76 Å), 2 Zn at 2.73 Å and 4 Pt at 2.73 Å [cuboctahedron]", "Pt2": "1 Zn at 2.72 Å, 7 Rh at 2.73 to 2.76 Å and 4 Pt (2 at 2.73 and 2 at 2.74 Å) [cuboctahedron]", "Zn": "8 Pt (4 at 2.72 and 4 at 2.73 Å) and 4 Rh at 2.73 Å [cuboctahedron]"}, "shortest_distances_of_other_pairs_Å": {"Zn–Zn": 3.87}, "lowest_mixture_of_other_formulas": [{"formula": "Rh3Pt", "space_group": "I4/mmm", "share_of_atoms": 0.556, "formation_energy_eV_per_atom": -0.023, "structure_is_from": "the Materials Project"}, {"formula": "Pt5Zn", "space_group": "Cmmm", "share_of_atoms": 0.333, "formation_energy_eV_per_atom": -0.267, "structure_is_from": "Alexandria"}, {"formula": "Pt3Zn", "space_group": "Pm-3m", "share_of_atoms": 0.111, "formation_energy_eV_per_atom": -0.364, "structure_is_from": "the Materials Project"}], "energy_above_that_mixture_meV_per_atom": 24}, "run_times": {"relaxation_and_ground_state": ["The learned potential PET-MAD, first guess at the structure, which DFT may not use (12 atoms): 14 s on 4 vCPUs (AMD EPYC).", "r²SCAN single point, 4 runs (12 atoms): from 19 s (189 k-points, light settings) to 43 s (189 k-points, spin-polarised, light settings) on 4 vCPUs (Intel Xeon), summing to 2.3 min.", "r²SCAN single point, 15 runs (spin-polarised): from 16 s (12 atoms, 300 k-points, light settings) to 89 s (24 atoms, 320 k-points) on 16 vCPUs, summing to 9.8 min.", "r²SCAN relaxation, 4 runs (spin-polarised): from 23 s (12 atoms, 288 k-points, 5 steps) to 55 s (24 atoms, 120 k-points, 4 steps) on 16 vCPUs, summing to 2.6 min.", "r²SCAN single point with band energies (12 atoms, 640 k-points, bands at 192 k-points, spin-polarised): 55 s on 16 vCPUs (Intel Xeon).", "r²SCAN single point with density of states (12 atoms, 135 k-points, 1,080-point k-mesh for the density of states, spin-polarised): 30 s on 16 vCPUs (Intel Xeon).", "r²SCAN+SOC single point with density of states (12 atoms, 135 k-points, 1,080-point k-mesh for the density of states): 1.8 min on 16 vCPUs (Intel Xeon).", "Together these used 4.3 vCPU-hours."]}}